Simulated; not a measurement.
{"formula": "SrF2", "space_group": "Fm-3m", "property": "spin–orbit splittings at the band edges", "method": {"name": "r²SCAN with spin–orbit coupling", "program": "dft", "known_error": "In our tests on 11 semiconductors with no atom heavier than tellurium, r²SCAN's split-off energies were typically 5% under the measured ones (in Carrier and Wei, arXiv:cond-mat/0403409), while its gaps are usually too narrow, and its spin splittings have had only one test against measurement (Sakano et al., arXiv:1205.3005)."}, "notes": ["The bands, and so the gap, were made self-consistent with spin–orbit coupling, with no atom moved.", "The crystal has an inversion, which with time reversal keeps every level twofold, so no band's spins are split.", "The remaining notes are on the crystal's structure and ground state.", "The gap of a halide in r²SCAN is typically 25 to 35% too narrow, by our tests."], "structure": {"cell": {"a": 5.791}, "sites": [["Sr", "4a", 0, 0, 0], ["F", "8c", 0.25, 0.25, 0.25]], "relaxed_in": "r²SCAN", "starting_structure": "a calculated one from the Materials Project"}, "values": {"r²SCAN_gap_without_the_coupling_eV": 7.6, "r²SCAN_gap_with_the_coupling_eV": 7.6, "valence_top_at": "X", "conduction_bottom_at": "Γ", "valence_spin_splitting_meV": 0, "valence_spin_splitting_coefficient_α_eV_Å": 0, "conduction_spin_splitting_meV": 0, "conduction_spin_splitting_coefficient_α_eV_Å": 0}, "ground_state": {"method": "r²SCAN", "program": "dft", "energy_above_hull_meV_per_atom": 0, "magnetic_order": "none"}, "notes_on_the_results": {"notes": ["Without the coupling, the valence edge at X has three levels within 272 meV. With it, the second pair of levels there lies 253 meV lower than the first, and the third 293 meV lower. The closest fit to one threefold level has a split-off energy of 56 meV. That doesn't count as a value, since unrelated levels can fit an energy so far under their spread by chance.", "Without the coupling, the conduction edge isn't a threefold level that lies clear of the other bands, so it gets no split-off energy.", "The remaining notes are on the crystal's structure and ground state.", "The crystal's relaxation began in space group Pnma with 12 atoms in the primitive cell, and ended within 0.03 Å of the higher symmetry of space group Fm-3m."]}, "run_times": {"this_property": ["r²SCAN+SOC single point with band energies (3 atoms, 6×6×6 k-mesh, with a search for the band edges over many further k-points): 5 s on 4 vCPUs (AMD EPYC)."]}}